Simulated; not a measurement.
{"formula": "Ir3ZnGa2", "space_group": "P4/mmm", "property": "plasma frequency and Fermi velocity", "method": {"name": "r²SCAN", "program": "The DFT code and BoltzTraP2 26.3.1", "known_error": "In our tests on 28 metals, its plasma frequencies missed the measured ones by 13% in the median and were mostly too high, most of all in the magnets Fe and FeSn, at 1.7 and 2.6 times the measured."}, "notes": ["BoltzTraP2 interpolated the bands from 234 irreducible k-points. The sums over the Fermi surface are at 300 K, without spin–orbit coupling. The plasma frequency is Drude's, unscreened. All electrons are taken to have one mean free path λ, which isn't calculated. Correlations that make electrons heavier are left out."], "structure": {"cell": {"a": 3.014, "c": 9.039}, "sites": [["Ir", "1a", 0, 0, 0], ["Ir", "2g", 0, 0, 0.3298], ["Zn", "1d", 0.5, 0.5, 0.5], ["Ga", "2h", 0.5, 0.5, 0.1711]], "relaxed_in": "r²SCAN", "starting_structure": "a calculated one from the Alexandria database"}, "values": {"plasma_frequency_eV": 5.77, "rms_fermi_velocity_1e5_m_per_s": 10.2, "resistivity_times_mean_free_path_1e-16_ohm_m2": 15.6, "lowest_plasma_frequency_eV": 5.15, "highest_plasma_frequency_eV": 6.05, "resistivity_times_mean_free_path_along_best_axis_1e-16_ohm_m2": 14.0, "resistivity_times_mean_free_path_along_worst_axis_1e-16_ohm_m2": 20.2}, "ground_state": {"method": "r²SCAN", "program": "dft", "energy_above_hull_meV_per_atom": 6, "magnetic_order": "none"}, "notes_on_the_results": {"notes": ["The plasma frequency is 6.05 eV in the ab plane and 5.15 along c, with a root mean square of 5.77. On their own k-mesh, these sums have 0.17 states per eV and atom at the Fermi level.", "The resistivity times λ is 14.0 × 10⁻¹⁶ Ω m² in the ab plane and 20.2 along c, with a harmonic mean of 15.6."]}, "run_times": {"this_property": ["r²SCAN single point with band energies, 3 runs (6 atoms, 486 k-points): from 12 s (bands at 98 k-points) to 21 s (bands at 320 k-points) on 4 vCPUs (AMD EPYC), summing to 50 s.", "BoltzTraP2, band interpolation and Boltzmann transport, 2 runs (6 atoms, 7 bands): 16 s (98 irreducible k-points) and 18 s (234 irreducible k-points) on 4 vCPUs (AMD EPYC).", "Together these used 5.6 vCPU-minutes."]}}